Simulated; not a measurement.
{"formula": "Ca2ZnSn", "space_group": "Amm2", "property": "relaxed structure and formation energy", "method": {"name": "r²SCAN", "program": "dft", "known_error": "On alloys and other crystals with few anions or none in our tests, it missed measured formation enthalpies by 0.05 eV per atom and volumes by 1.5% on average. Its competing phases and elements may have used any of our builds. Put on one zero, their energies agreed within 0.13 meV per atom in nine of ten, but about one magnetic run in fifty ended in another state."}, "notes": ["The values with spin–orbit coupling rest on a further run, with no atom moved. All the others leave it out.", "The hull is built from a list of measured and predicted phases of these elements, in the same method. Most of those were relaxed by a learned potential and then loosely by DFT, which in a few left the potential's cell as it was.", "The states at the Fermi level are averaged over about 0.1 eV.", "A label such as Ca1 counts that element's sites, in the structure's order.", "The formation energy is relative to fcc Ca, hcp Zn and grey Sn.", "r²SCAN puts grey tin, the reference for Sn, about 0.1 eV per atom too far below white tin, the metal (against the real difference in Mehl et al., arXiv:2010.07168). So a metal's formation energy can be about 0.1 eV too high for each Sn atom, as our fit to measured intermetallics also finds, with a wide scatter. That changes its energy above the hull only where elemental Sn is a competing phase."], "structure": {"cell": {"a": 4.456, "b": 4.551, "c": 11.294}, "sites": [["Ca", "2a", 0, 0, 0], ["Ca", "2b", 0.5, 0, 0.2819], ["Zn", "2a", 0, 0, 0.7091], ["Sn", "2b", 0.5, 0, 0.5721]], "relaxed_in": "r²SCAN", "before_relaxation": {"source": "a calculated one from the Open Quantum Materials Database", "space_group": "Amm2", "cell": {"a": 4.658, "b": 4.085, "c": 11.771}, "sites": [["Ca", "2a", 0, 0, 0], ["Ca", "2b", 0.5, 0, 0.2935], ["Zn", "2a", 0, 0, 0.724], ["Sn", "2b", 0.5, 0, 0.575]]}}, "values": {"formation_energy_eV_per_atom": -0.52, "energy_above_hull_meV_per_atom": 98, "cohesive_energy_eV_per_atom": 2.74, "band_gap_eV": 0.0, "states_at_fermi_level_per_eV_per_atom": 0.49, "unenhanced_sommerfeld_coefficient_mJ_per_K2_per_mol_of_atoms": 1.16, "density_g_per_cm3": 3.83, "volume_Å3_per_atom": 28.63, "magnetic_order": "none", "formation_energy_with_spin_orbit_eV_per_atom": -0.522, "band_gap_with_spin_orbit_eV": 0.0, "states_at_fermi_level_with_spin_orbit_per_eV_per_atom": 0.5, "dimensions_of_bonding": 3, "is_polar": true, "nearest_neighbours_Å": {"Zn–Sn": 2.71, "Ca–Sn": 3.28, "Ca–Zn": 3.28}, "neighbours": {"Ca1": "3 Zn at 3.28 Å, 4 Sn at 3.29 Å and 6 Ca (2 at 3.89 and 4 at 4.03 Å)", "Ca2": "3 Sn at 3.28 Å, 4 Zn at 3.29 Å and 6 Ca (2 at 3.89 and 4 at 4.03 Å)", "Zn": "2 Sn at 2.71 Å (110° apart) and 7 Ca (3 at 3.28 and 4 at 3.29 Å)", "Sn": "2 Zn at 2.71 Å (110° apart) and 7 Ca (3 at 3.28 and 4 at 3.29 Å)"}, "lowest_mixture_of_other_formulas": [{"formula": "Ca2Sn", "space_group": "Pnma", "share_of_atoms": 0.625, "formation_energy_eV_per_atom": -0.766, "structure_is_from": "the Materials Project"}, {"formula": "CaZn5", "space_group": "P6/mmm", "share_of_atoms": 0.25, "formation_energy_eV_per_atom": -0.263, "structure_is_from": "the Materials Project"}, {"formula": "CaZnSn", "space_group": "P6_3mc", "share_of_atoms": 0.125, "formation_energy_eV_per_atom": -0.59, "structure_is_from": "the Materials Project"}], "energy_above_that_mixture_meV_per_atom": 98}, "notes_on_the_results": {"notes": ["DFT reaches this structure both by itself and after a learned potential has taken the relaxation's first steps. No distortion of lower symmetry was looked for, except any that an order of spins or orbitals brings, so the crystal may be unstable against one.", "Another structure of this formula, one from the Materials Project in space group Fm-3m, lies 33 meV per atom below the crystal. That structure has a formation energy of −0.553 eV per atom and 26.7 Å³ per atom, and is listed with 4 atoms in its primitive cell. On its own mesh of k-points, that structure's gap is zero in r²SCAN.", "No lower state came from starting with parallel or opposed spins."]}, "run_times": {"relaxation_and_ground_state": ["The learned potential PET-MAD, first guess at the structure, which DFT may not use (4 atoms): 10 s on 4 vCPUs (AMD EPYC).", "r²SCAN single point, 9 runs: from 11 s (4 atoms, 256 k-points, light settings) to 56 s (8 atoms, 128 k-points, spin-polarised, light settings) on 4 vCPUs (Intel Xeon), summing to 3.8 min.", "r²SCAN single point (8 atoms, 128 k-points, spin-polarised, light settings): 11 s on 16 vCPUs (Intel Xeon).", "r²SCAN relaxation, 4 runs (4 atoms): from 12 s (144 k-points, 3 steps) to 40 s (420 k-points, 8 steps) on 4 vCPUs (Intel Xeon), summing to 1.9 min.", "r²SCAN relaxation (4 atoms, 1,944 k-points, 4 steps): 44 s on 16 vCPUs (Intel Xeon).", "r²SCAN single point with band energies (4 atoms, 420 k-points, bands at 304 k-points): 35 s on 4 vCPUs (Intel Xeon).", "r²SCAN single point with density of states (4 atoms, 1,500 k-points): 11 s on 16 vCPUs (Intel Xeon).", "r²SCAN+SOC single point with density of states (4 atoms, 1,500 k-points): 82 s on 16 vCPUs (Intel Xeon).", "Together these used 65 vCPU-minutes."]}}